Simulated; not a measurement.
{"material": "amorphous SiO₂/largely crystalline HfO₂ with an oxide layer of 75% W and 25% Nb", "family": "dipole layers between amorphous silica and largely crystalline hafnia", "design": {"dopant": "W", "codopant": "Nb", "share": 25}, "added_cations_1e14_per_cm2": {"Nb": 1.81, "W": 5.44}, "method": "Learned potentials made this structure. NEP89 quenched the two films, and PET-MAD relaxed them, and then, with every mass set to 25 u, melted the middle of the stack at 5000 K, held it at 3200 K for 4.5 ps, cooled it to 1400 K in 9 ps and then to 100 K, and relaxed it. r²SCAN at 500 eV (PAW, Γ point, dipole correction) then relaxed it for up to 12 steps, towards 0.12 eV/Å. Atoms tagged 0 stayed where the potentials put them, and those tagged 2 moved as one body. The undoped stacks' and crystalline oxides' values were calculated beforehand in the DFT code, with the same PAW files. A threshold shift is the vacuum step of a blank, which is the same stack with a layer of HfO₂, less this stack's.", "check_against_measurements": "This method missed its check: for six elements, differences between mean shifts were 0.32 V off, where 0.25 was allowed and predicting no change gives 0.44. That supports a large change's direction, and not its size. The other quantities are unchecked. No measured shift was compared for Nb. No measured shift was compared for W.", "limits": "There is no silicon channel, gate metal or fixed charge, and the layer was put at the interface by hand. The potentials have no explicit long-range electrostatics. PET-MAD's energies favour large dipoles more than r²SCAN's do, so it probably exaggerates differences between layers. The slab's free faces can set its gap. The melt's height is fixed by an assumed volume for each oxide, which the added thickness mostly repeats.", "note": "This is one small glass. Its step scatters from glass to glass by 0.6 to 1.2 V, depending on the layer, so only the mean of many is a prediction. A state's shares are as the DFT code divides it among the atoms, and another division would give other shares.", "zero_of_the_shifts": "The blank only adds HfO₂ to HfO₂, which should shift nothing, yet its vacuum step lies 0.26 ± 0.05 V from that of the stack with no layer, for an unknown cause. So the zero of these shifts is unsure by about that much, and those from the blank were mostly more negative than the measured ones. This layer's mean shift is negative from the blank and positive from the stack with no layer, so the calculation doesn't show which way it moves a threshold.", "threshold_shift_of_all_cells_V": {"mean": -0.154, "standard_error": 0.077, "cells": 127, "mean_from_the_stack_with_no_layer": 0.11}, "r2SCAN": {"vacuum_step_hafnia_less_silica_eV": -1.784, "slab_gap_eV": 3.125, "highest_filled_state_shares": {"O": 0.95, "Si": 0.0, "Hf": 0.04, "W": 0.01, "Nb": 0.0}, "lowest_empty_state_shares": {"O": 0.37, "Si": 0.0, "Hf": 0.06, "W": 0.54, "Nb": 0.04}, "threshold_shift_V": 0.139, "largest_force_left_eV_per_angstrom": 0.11, "dopants": {"Nb": {"effective_coordination_number": 4.46, "oxygen_bond_angstrom": 1.901, "share_of_its_oxygens_on_Si": 0.0, "share_of_its_oxygens_on_Hf": 0.43}, "W": {"effective_coordination_number": 4.3, "oxygen_bond_angstrom": 1.826, "share_of_its_oxygens_on_Si": 0.0, "share_of_its_oxygens_on_Hf": 0.64}}, "Si_O_Si_bridges": 47, "oxygens_on_one_Si": 2, "O_O_bonds": 0}, "structure_from_the_learned_potentials": {"cell_angstrom": [10.5, 10.5, 30.0], "elements": "O Si Si O O Si Si O O Si O O Si O O O O O Si O O O O O O O O O Si O O Si O O O Si Si O O O Si O O O Si O O Si O O Si Si Si O Si O O O O Si O O Si Si Si O Si Si O O O O O O Hf O Hf Hf O O O O Hf Hf O Hf O O O O O O Hf Hf O O Hf Hf O O Hf O O Hf Hf O O O O Hf Hf O O Hf O O Hf O O O O O Hf O O Hf O Hf O Hf O O O O Hf O O O Hf O O O O Hf W O O O O O O O O W O O Nb O W O W O W O O O O O Nb O O O O O W", "tags": "0111010000010110100011110101010100000000111101111010001110010101110110011122112221212211122212112211221222211112112111221212121112222212112211211111111111111111111111111111111", "positions_angstrom": [[0.079, 10.281, 7.416], [7.589, 2.646, 11.484], [5.768, 6.119, 9.797], [1.157, 3.517, 9.55], [1.404, 2.57, 7.212], [6.623, 3.347, 8.849], [5.028, 10.358, 6.78], [2.867, 2.865, 5.102], [10.083, 4.404, 7.436], [9.795, 4.608, 5.824], [2.537, 8.238, 8.185], [5.188, 2.739, 9.323], [1.362, 2.436, 5.591], [8.659, 8.073, 11.056], [6.028, 1.475, 14.487], [9.0, 10.304, 5.257], [8.213, 3.895, 12.329], [5.268, 10.115, 8.36], [1.043, 3.939, 8.012], [8.203, 4.44, 5.473], [8.553, 9.174, 8.768], [5.515, 6.478, 11.377], [0.704, 2.047, 11.674], [0.519, 8.765, 9.893], [4.459, 1.349, 6.477], [10.319, 9.985, 12.001], [0.972, 0.906, 5.2], [4.254, 8.614, 10.529], [0.024, 10.211, 5.779], [1.293, 4.667, 11.834], [4.045, 9.175, 6.248], [4.677, 2.251, 10.786], [6.815, 3.069, 7.256], [0.403, 8.743, 5.258], [2.076, 5.134, 7.617], [9.358, 0.05, 8.468], [3.682, 5.298, 7.839], [0.218, 3.483, 5.064], [10.279, 6.094, 5.375], [7.656, 1.917, 5.138], [4.31, 7.534, 11.76], [0.41, 7.274, 12.085], [7.931, 3.178, 17.462], [3.237, 2.928, 11.168], [0.621, 7.326, 5.998], [4.254, 5.627, 9.33], [5.969, 2.53, 11.77], [5.104, 9.895, 9.978], [6.63, 7.411, 9.27], [2.228, 7.192, 5.787], [10.209, 8.519, 11.3], [4.264, 2.882, 5.948], [7.805, 0.562, 6.002], [8.265, 0.832, 7.547], [10.017, 0.961, 11.36], [7.747, 2.721, 9.852], [6.694, 4.914, 9.27], [6.435, 10.212, 5.998], [4.238, 3.925, 7.206], [1.478, 6.227, 11.408], [4.31, 6.599, 7.086], [1.3, 6.375, 9.793], [3.308, 7.849, 6.796], [1.634, 3.254, 11.073], [1.153, 7.703, 8.85], [9.893, 0.84, 9.746], [7.058, 3.302, 5.686], [7.606, 8.55, 9.906], [2.94, 6.696, 11.832], [5.545, 3.432, 5.069], [0.199, 7.421, 7.582], [8.566, 1.415, 11.927], [7.217, 8.43, 15.993], [4.4, 7.242, 21.286], [4.185, 3.746, 23.41], [0.303, 3.748, 24.885], [8.469, 8.896, 20.369], [3.171, 7.201, 19.294], [5.6, 5.5, 22.927], [3.07, 5.495, 23.122], [2.745, 0.244, 24.933], [0.927, 5.289, 17.294], [6.848, 1.995, 24.511], [0.174, 5.413, 20.818], [8.322, 5.496, 23.123], [6.849, 8.994, 24.511], [9.602, 3.749, 21.449], [4.442, 0.552, 21.27], [3.645, 4.673, 16.724], [7.994, 7.244, 24.934], [5.554, 3.748, 24.882], [5.598, 1.998, 22.925], [6.344, 1.853, 20.944], [1.6, 8.993, 24.512], [5.138, 6.348, 15.28], [10.362, 9.061, 19.353], [1.599, 5.494, 24.513], [4.186, 7.246, 23.412], [3.017, 9.026, 20.17], [4.393, 3.424, 21.274], [1.599, 1.995, 24.511], [0.303, 0.248, 24.884], [5.134, 7.971, 18.743], [9.436, 3.746, 23.411], [9.435, 7.247, 23.411], [0.303, 7.25, 24.887], [0.348, 1.999, 22.927], [0.177, 4.488, 14.754], [0.226, 2.098, 18.771], [8.694, 4.227, 14.184], [5.854, 5.789, 20.734], [3.072, 8.994, 23.123], [8.573, 6.28, 14.429], [3.736, 7.85, 15.014], [7.995, 0.244, 24.933], [5.891, 2.461, 19.142], [4.567, 3.757, 18.41], [8.287, 2.138, 19.986], [2.744, 7.242, 24.935], [3.071, 1.997, 23.122], [1.54, 6.832, 20.386], [8.321, 8.996, 23.122], [5.2, 9.151, 20.646], [2.745, 3.745, 24.936], [1.448, 3.558, 20.776], [9.435, 0.246, 23.409], [3.065, 2.468, 18.734], [10.287, 1.974, 20.746], [9.572, 0.058, 21.312], [4.184, 0.246, 23.41], [5.553, 0.25, 24.883], [0.35, 5.5, 22.928], [8.321, 1.997, 23.121], [5.552, 7.249, 24.886], [1.088, 9.19, 20.833], [0.35, 8.999, 22.927], [4.11, 5.415, 19.493], [4.767, 9.0, 16.3], [6.85, 5.494, 24.512], [5.6, 8.999, 22.928], [1.53, 0.695, 20.856], [6.428, 5.01, 18.794], [7.995, 3.744, 24.935], [2.916, 2.198, 20.716], [6.93, 1.998, 15.83], [8.56, 2.372, 15.045], [4.401, 0.664, 10.675], [2.372, 6.247, 15.053], [7.616, 8.91, 18.517], [6.758, 4.165, 14.867], [6.9, 0.487, 16.814], [5.294, 10.411, 18.78], [1.852, 2.882, 16.13], [7.86, 3.815, 19.115], [6.964, 4.011, 20.968], [6.942, 10.317, 20.854], [1.251, 9.154, 16.794], [2.111, 9.098, 15.203], [8.555, 7.27, 15.956], [3.962, 4.053, 14.037], [6.03, 9.302, 17.628], [5.424, 3.057, 16.586], [4.976, 4.559, 15.311], [10.136, 8.112, 16.319], [0.244, 0.391, 16.504], [4.43, 8.205, 13.222], [6.63, 9.7, 10.519], [9.58, 7.254, 21.276], [1.35, 1.566, 17.436], [6.883, 7.55, 20.736], [8.268, 6.115, 17.17], [2.316, 7.766, 17.567], [2.316, 10.49, 17.793], [9.293, 4.895, 19.306], [1.619, 4.757, 15.836]]}, "structure_after_r2SCAN": {"cell_angstrom": [10.5, 10.5, 30.0], "elements": "O Si Si O O Si Si O O Si O O Si O O O O O Si O O O O O O O O O Si O O Si O O O Si Si O O O Si O O O Si O O Si O O Si Si Si O Si O O O O Si O O Si Si Si O Si Si O O O O O O Hf O Hf Hf O O O O Hf Hf O Hf O O O O O O Hf Hf O O Hf Hf O O Hf O O Hf Hf O O O O Hf Hf O O Hf O O Hf O O O O O Hf O O Hf O Hf O Hf O O O O Hf O O O Hf O O O O Hf W O O O O O O O O W O O Nb O W O W O W O O O O O Nb O O O O O W", "tags": "0111010000010110100011110101010100000000111101111010001110010101110110011122112221212211122212112211221222211112112111221212121112222212112211211111111111111111111111111111111", "positions_angstrom": [[0.079, 10.281, 7.416], [7.574, 2.626, 11.444], [5.787, 6.096, 9.79], [1.136, 3.518, 9.549], [1.404, 2.57, 7.212], [6.608, 3.315, 8.841], [5.028, 10.358, 6.78], [2.867, 2.865, 5.102], [10.083, 4.404, 7.436], [9.795, 4.608, 5.824], [2.537, 8.238, 8.185], [5.168, 2.708, 9.298], [1.362, 2.436, 5.591], [8.667, 8.059, 11.056], [6.014, 1.498, 14.344], [9.0, 10.304, 5.257], [8.19, 3.923, 12.217], [5.268, 10.115, 8.36], [1.043, 3.939, 8.012], [8.203, 4.44, 5.473], [8.552, 9.175, 8.771], [5.528, 6.47, 11.364], [0.695, 2.044, 11.676], [0.518, 8.757, 9.891], [4.459, 1.349, 6.477], [10.306, 9.978, 12.004], [0.972, 0.906, 5.2], [4.246, 8.577, 10.457], [0.024, 10.211, 5.779], [1.3, 4.661, 11.829], [4.045, 9.175, 6.248], [4.661, 2.227, 10.765], [6.815, 3.069, 7.256], [0.403, 8.743, 5.258], [2.076, 5.134, 7.617], [9.358, 0.05, 8.468], [3.682, 5.298, 7.839], [0.218, 3.483, 5.064], [10.279, 6.094, 5.375], [7.656, 1.917, 5.138], [4.32, 7.528, 11.708], [0.428, 7.272, 12.082], [7.812, 3.174, 17.366], [3.219, 2.901, 11.136], [0.621, 7.326, 5.998], [4.267, 5.618, 9.325], [5.957, 2.526, 11.735], [5.101, 9.876, 9.966], [6.668, 7.373, 9.258], [2.228, 7.192, 5.787], [10.214, 8.512, 11.299], [4.264, 2.882, 5.948], [7.805, 0.562, 6.002], [8.265, 0.832, 7.547], [10.009, 0.956, 11.365], [7.727, 2.651, 9.816], [6.698, 4.871, 9.291], [6.435, 10.212, 5.998], [4.238, 3.925, 7.206], [1.494, 6.221, 11.407], [4.31, 6.599, 7.086], [1.33, 6.378, 9.793], [3.308, 7.849, 6.796], [1.623, 3.246, 11.064], [1.157, 7.7, 8.849], [9.892, 0.833, 9.751], [7.058, 3.302, 5.686], [7.615, 8.531, 9.904], [2.959, 6.681, 11.842], [5.545, 3.432, 5.069], [0.199, 7.421, 7.582], [8.558, 1.417, 11.928], [7.108, 8.459, 15.881], [4.245, 7.228, 21.123], [4.037, 3.745, 23.26], [0.156, 3.748, 24.734], [8.335, 8.893, 20.25], [3.026, 7.213, 19.122], [5.453, 5.5, 22.777], [2.923, 5.495, 22.972], [2.597, 0.244, 24.782], [0.922, 5.365, 17.22], [6.701, 1.994, 24.36], [0.026, 5.421, 20.665], [8.174, 5.495, 22.972], [6.702, 8.993, 24.36], [9.458, 3.752, 21.292], [4.309, 0.561, 21.118], [3.56, 4.669, 16.522], [7.846, 7.243, 24.784], [5.406, 3.748, 24.732], [5.45, 1.998, 22.775], [6.211, 1.844, 20.805], [1.452, 8.992, 24.362], [5.075, 6.379, 15.161], [10.232, 9.051, 19.248], [1.452, 5.494, 24.362], [4.039, 7.245, 23.261], [2.896, 9.028, 20.01], [4.228, 3.452, 21.139], [1.452, 1.994, 24.36], [0.156, 0.248, 24.733], [5.022, 7.98, 18.574], [9.289, 3.745, 23.26], [9.288, 7.246, 23.26], [0.155, 7.249, 24.736], [0.201, 1.998, 22.776], [0.069, 4.607, 14.683], [0.11, 2.096, 18.616], [8.627, 4.299, 14.067], [5.696, 5.781, 20.587], [2.924, 8.994, 22.972], [8.448, 6.355, 14.273], [3.688, 7.9, 14.876], [7.847, 0.243, 24.783], [5.75, 2.475, 19.02], [4.453, 3.761, 18.228], [8.154, 2.126, 19.857], [2.597, 7.242, 24.785], [2.923, 1.996, 22.971], [1.401, 6.822, 20.203], [8.174, 8.995, 22.972], [5.064, 9.149, 20.506], [2.598, 3.744, 24.786], [1.304, 3.536, 20.629], [9.288, 0.246, 23.259], [2.932, 2.502, 18.562], [10.16, 1.975, 20.593], [9.447, 0.062, 21.171], [4.037, 0.245, 23.259], [5.405, 0.249, 24.733], [0.203, 5.499, 22.778], [8.174, 1.996, 22.97], [5.405, 7.248, 24.736], [0.965, 9.198, 20.698], [0.202, 8.998, 22.776], [3.978, 5.425, 19.294], [4.672, 9.071, 16.154], [6.702, 5.494, 24.362], [5.452, 8.998, 22.777], [1.408, 0.697, 20.7], [6.317, 5.01, 18.661], [7.848, 3.744, 24.784], [2.785, 2.204, 20.551], [6.878, 2.028, 15.709], [8.517, 2.448, 14.951], [4.403, 0.636, 10.68], [2.317, 6.287, 14.921], [7.509, 8.924, 18.399], [6.712, 4.212, 14.768], [6.82, 0.518, 16.69], [5.198, 10.434, 18.652], [1.739, 2.938, 15.981], [7.738, 3.814, 19.01], [6.818, 4.001, 20.838], [6.808, 10.307, 20.732], [1.19, 9.208, 16.555], [2.055, 9.148, 14.973], [8.466, 7.323, 15.811], [3.98, 4.104, 13.809], [5.928, 9.318, 17.505], [5.342, 3.074, 16.425], [4.921, 4.591, 15.142], [10.068, 8.154, 16.124], [0.167, 0.427, 16.317], [4.461, 8.268, 13.131], [6.618, 9.66, 10.52], [9.44, 7.236, 21.136], [1.252, 1.605, 17.275], [6.732, 7.54, 20.596], [8.231, 6.144, 17.014], [2.249, 7.832, 17.37], [2.227, 10.531, 17.61], [9.166, 4.908, 19.15], [1.548, 4.829, 15.73]]}, "run_times": ["melt and quench of 2 cells with the learned potential PET-MAD, 64 runs (175 atoms): 2,221 to 6,387 s each on 4 vCPUs (AMD EPYC, Intel Xeon).", "r²SCAN relaxation, 128 runs (175 atoms): 112 to 1,471 s each on 16 vCPUs (AMD EPYC, Intel Xeon).", "HSE06 single point, 4 runs (175 atoms): 628 to 1,194 s each on 16 vCPUs (AMD EPYC, Intel Xeon)."]}